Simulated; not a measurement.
{"film": "amorphous In–Ga–Zn oxide (In:Ga:Zn = 5:1:6)", "defect": "one or two trapped holes", "series": "Trapped holes in amorphous In–Ga–Zn oxide (In:Ga:Zn = 5:1:6), from site to site", "method": "Plane-wave PAW DFT in our DFT code, at the one k-point (¼, ¼, ¼) and at the film's own fixed lattice. r²SCAN found the structures, with the middle of a smooth cutoff at 330 eV in the searches and then at 540 eV. HSE06, DD-PBE0 and HISS are single points at those structures, at 510 eV. DD-PBE0 has 1/ε∞ = 0.256 of exact exchange, by the film's calculated ε∞, and HISS is a double range-separated hybrid. An even number of electrons was relaxed without spin, and then tested for a lower magnetic state in r²SCAN, but not in the hybrids. \"HSE06, relaxed\" is no single point, but has each structure converged again in HSE06. At each charge DFT relaxed starting structures about the site. Where a first round of those gave a form of the wanted sort, with an even number of electrons, a learned potential proposed more. The lowest form of that sort was taken, which needn't be the lowest in the cell. Where hops were searched, it then settled, step by step, into any lower minimum that it reaches with its charge kept, either over less than 0.2 eV or, if that minimum is no hop away, by a way no higher than its lowest hop. The film wasn't annealed about it. No atom comes or goes, and charge 0 is the perfect film. At +2 two O are bonded, as a peroxide. The first starts lay within about 3.5 Å of the chosen O, and were followed wherever they relaxed to. At +1 one hole is trapped, within 4.2 Å of the chosen O, and may lie on other atoms. A single hole counts as trapped if two atoms have at least 0.45 of its spin in r²SCAN, by Hirshfeld's moments. r²SCAN tends to spread a hole, and to distort the film too little about it. It may find none where a hybrid would, and the hybrids' single points may bind one too weakly. That, or a missed form, would make the correlation energy U too low. So a hole was also relaxed in HSE06 directly, with the metals pushed back from one O near the defect, and the spin set there. It began from r²SCAN's lowest minimum, or from the form with no hole, and r²SCAN's starts may include its result. In \"HSE06, relaxed\", levels and comparisons between sites take the lower of the two forms, unless that hole went over 4.2 Å away. Where it's over 0.1 eV the lower, those comparisons leave out the other methods' values that involve this charge, as a film's means always do. They leave out those values in every method where HSE06's hole didn't stay at the defect, and r²SCAN's lies over 0.2 eV above one that spread or went elsewhere. A formation energy has the Fermi level at the same method's conduction edge and has Kumagai and Oba's correction for a charge's images. A level (q/q′) is the Fermi level at which those charges' lowest forms tie. Unless they say otherwise, levels are counted from the same method's conduction edge in the perfect cell, with its atoms at rest, so a positive one is in the band. The valence edge is that cell's highest filled level, and a level under it means that the holes would rather be in the band. Two charges' forms may lie at different places, and what is calculated from both then includes the energy of that move. The edges are from a 2×2×2 mesh through Γ. Electrons that spread over more than a quarter of the atoms are the band's, and give no value. Atoms' charges and spins, lengths and harmonic wavenumbers are r²SCAN's, the last with all but the defect's own atoms held. A free energy adds the ideal gases, those atoms' modes and an O₂'s spin states, less the chosen O's three modes for each O of the film that those atoms include or replace, and no other change in the film's vibrations or edges. To see whether the glass itself had relaxed, each of r²SCAN's forms was undone and relaxed, which can miss a gain. A form one hop away wasn't, and may include one. It's the end of a hop that was recorded, and others may end lower. In, Ga and Zn count as bonded to O, F or N within 2.65, 2.35 and 2.5 Å, and to Cl within 0.35 more. Two anions are bonded within 2.1 Å, or 2.3 with Cl. A metal's count of O leaves out an added O₂. Its bond to O is broken or made if it passes that length by 0.15 Å on both sides. Coordinates are in Å from the middle of the defect's anions, or from the O that has most of a lone hole, as are a form's distances to the chosen site and to other forms. The film's change leaves out any atom that is added or taken out, with its bonds.", "film's_making": "The film is modelled by 7 cubic, periodic and stoichiometric cells of 162 atoms, with no surface and no hydrogen of their own. A learned potential cooled each from a melt, at 10 K/ps from 1,900 to 700 K, at no pressure. 1 more of this film's cells was dropped for beginning to crystallise. r²SCAN relaxed the cells to zero pressure, though a cube keeps a shear stress of about 1 GPa, and aged them: it put a vacancy (neutral, and +2) or a proton at each O, or a hydride beside each metal atom, relaxed, undid that and relaxed again, and kept any form that was over 0.04 eV lower with no O–O or metal–metal bond. A wider search can still find lower ones. A sputtered or ALD film isn't made so, and its structure may differ.", "known_errors": "At 30 sites of ten such defects in three compositions, r²SCAN's search was repeated with up to twice the starts and other random shakes. Of their 55 forms, 51 kept their energy within 0.05 eV. The other four differed by 0.3 to 0.5 eV (20 to 35% of r²SCAN's mean gap), two each way, so a search can miss a lower form. In cells four times as large, relaxed again in r²SCAN at the lower cutoff and with no new search, 55 formation energies moved by 0.13 eV, and 39 levels by 0.12 (root mean squares; both about 9% of that gap). Those of charged added O, of two holes and of two trapped electrons moved by up to 0.5. One lone hole spread further there. At the same structures, 16 r²SCAN levels differed in VASP by 0.04 eV, and 47 formation energies by 0.08 (root mean squares; 3 and 6% of that gap). From each method's conduction edge, 27 two-electron levels of added O, and of N, F or Cl in an O's place, lay on average 0.60 eV higher in r²SCAN than in the RPA with G₀W₀'s edge, and 0.42 higher in HSE06 (20 and 14% of G₀W₀'s gap). DD-PBE0's and HISS's differed from the RPA's by 2 and 4% of it (root mean squares).", "lab_check": "No energy or level of this defect in an amorphous film was compared with a measurement, so those and their trends with composition are unchecked. We found no sound measured energy of a peroxide of In, Ga or Zn. In crystals, the enthalpies of making Li₂O₂, SrO₂ and BaO₂ from their metals' oxides and O₂ were compared with measured ones, at 298 K and with r²SCAN's harmonic modes. HSE06's were too high by 0.29 eV for each added O (a root mean square; 49% of their size), which misses our bar of 0.2 eV, DD-PBE0's by 49%, HISS's by 41% and r²SCAN's by 27%. HSE06's changes between metals were off by 17% of the measured changes, within our bar of 50%. In crystalline β-Ga₂O₃ a spin resonance is put down to a hole that traps itself on one O, though that is disputed. r²SCAN's search found none there, which is a miss. HSE06's direct relaxation was added after that, and so doesn't count, but traps one, with its level 0.14 eV (3% of the gap) over the valence edge. HSE06's gap of amorphous InGaZnO₄ is 21% under measured ones, and DD-PBE0's and HISS's are 8 to 9% over.", "cell": {"atoms": "In30 Ga6 Zn36 O90", "side_Å": 12.75, "film's_density_g/cm³": 6.14}, "site": "cell 6, site 122, an O that was chosen for having the largest share of its cell's highest filled level in r²SCAN", "that_O_in_the_perfect_film": {"its_metals_(and_how_many_O_each_has)": "Zn at 1.99 Å (4 O), Zn at 2.01 Å (4 O), In at 2.10 Å (5 O), Zn at 2.17 Å (5 O)", "Bader_charge_e": -1.26, "electron's_potential_energy_over_the_mean_at_O_eV": 0.22, "atoms_within_3.5_Å_of_it_xyz": "O 0.00 0.00 0.00; Zn -0.56 -0.91 1.67; Zn -1.75 -0.02 -0.98; In 1.80 0.42 -1.00; Zn -0.46 1.99 0.72; O -0.32 1.02 2.53; O -1.75 1.99 -0.87; O 1.27 2.51 -0.23; O 0.04 -2.72 0.96; O -1.33 -1.62 -2.05; Zn 1.88 -2.08 1.11; O 2.32 -0.36 1.98; O -0.05 0.74 -3.14; Zn -1.24 -2.95 -0.58; O 2.06 -1.38 -2.25"}, "cell's_gap_eV": {"r²SCAN": 1.11, "HSE06": 2.22, "DD-PBE0": 2.97, "HISS": 3.1, "HSE06, relaxed": 2.29}, "calculated_static_permittivity_in_the_correction": 13.6, "charges": [{"charge": "+2", "starting_structures": "45, of which 5 shared their charge with a band, or had no bond to hold it", "it_is": "a peroxide ion", "bonds": ["O–O at 1.504 Å"], "its_anions": [{"atom": "O", "its_metals_(and_how_many_O_each_has)": "Zn at 1.95 Å (4 O), Zn at 2.07 Å (4 O)", "Bader_charge_e": -0.71}, {"atom": "O", "its_metals_(and_how_many_O_each_has)": "In at 2.16 Å (5 O), Zn at 2.28 Å (4 O)", "Bader_charge_e": -0.69}], "from_the_chosen_site_Å": 1.14, "film's_change": {"furthest_move": "O by 1.18 Å", "move_over_0.5_Å": "2 O", "bonds_broken": "1 In–O and 1 Zn–O"}, "atoms_within_3.5_Å_xyz": "O -0.43 -0.37 -0.49; O 0.43 0.37 0.49; Zn -1.91 0.89 -0.28; Zn -0.99 -2.17 0.36; In 2.11 1.34 -0.47; Zn -0.40 -0.16 2.55; O 0.21 -1.90 1.89; O 0.28 1.62 -2.42; Zn 2.04 -1.19 1.77; O 2.41 -0.47 -1.71; In 0.72 -0.37 -2.99; O -1.51 2.79 -0.09; Zn -0.30 2.97 1.46", "its_own_atoms'_wavenumbers_cm⁻¹": [821, 465, 427, 347, 227, 181], "formation_energy_eV": {"r²SCAN": 2.96, "HSE06": 3.26, "DD-PBE0": 3.92, "HISS": 4.12, "HSE06, relaxed": 3.3}, "of_which_the_images'_correction_in_r²SCAN_eV": 0.45}, {"charge": "+1", "starting_structures": "12, of which 12 spread the hole over many atoms", "no_form_in_r²SCAN": "r²SCAN found none here.", "the_hole_as_it_relaxed_in_HSE06_directly,_with_that_method's_lengths_and_spins": {"atoms_with_at_least_0.1_of_the_hole's_spin": [{"atom": "O", "its_metals_(and_how_many_O_each_has)": "Zn at 2.13 Å (4 O), Zn at 2.16 Å (5 O), In at 2.20 Å (5 O), Zn at 2.42 Å (5 O)", "spin": 0.71}, {"atom": "O", "its_metals_(and_how_many_O_each_has)": "Zn at 1.95 Å (5 O), Zn at 1.98 Å (4 O), In at 2.25 Å (6 O), In at 2.27 Å (5 O)", "spin": 0.12, "from_the_first_Å": 2.7}], "from_the_chosen_site_Å": 0.13, "from_the_other_charges'_forms_Å": {"+2": 1.0}, "film's_change": {"furthest_move": "Zn by 0.18 Å"}, "formation_energy_eV": {"HSE06, relaxed": 2.02}}}], "levels_from_the_conduction_edge_eV": {"(+2/0)": {"r²SCAN": -1.48, "HSE06": -1.63, "DD-PBE0": -1.96, "HISS": -2.06, "HSE06, relaxed": -1.65}, "(+2/+1)": {"HSE06, relaxed": -1.28}, "(+1/0)": {"HSE06, relaxed": -2.02}}, "those_levels_over_the_valence_edge_eV": {"(+2/0)": {"r²SCAN": -0.38, "HSE06": 0.59, "DD-PBE0": 1.01, "HISS": 1.04, "HSE06, relaxed": 0.64}, "(+2/+1)": {"HSE06, relaxed": 1.01}, "(+1/0)": {"HSE06, relaxed": 0.26}}, "correlation_energy_U,_the_second_electron's_level_less_the_first's_eV": {"HSE06, relaxed": -0.75}, "notes": ["In r²SCAN the level (+2/0) is under the valence edge, so that charge's holes would rather be in the band."], "note_on_the_runs": "A run of rough relaxations has up to four, with the time of all and the steps of the longest.", "run_times": ["rough r²SCAN relaxations of a search, in our DFT code, 25 runs (162 atoms): 141 to 1,047 s each on 4 vCPUs (AMD EPYC, Intel Xeon).", "relaxations with a learned potential, and not DFT (162 atoms): 6 s on one shared H100.", "r²SCAN relaxation and single point, in our DFT code, 2 runs (162 atoms): 182 to 205 s each on 8 vCPUs (AMD EPYC).", "single points in HSE06, DD-PBE0, HISS, with the search for lower states, in our DFT code (162 atoms): 42 s on one H100.", "HSE06 relaxation and single point, in our DFT code, 2 runs (162 atoms): 23 to 62 s each on one H100.", "r²SCAN force constants by finite differences, in our DFT code, 2 runs (162 atoms): 147 to 633 s each on 8 vCPUs (AMD EPYC, Intel Xeon).", "rough r²SCAN relaxations of a search, in our DFT code (162 atoms): 48 s on 8 vCPUs (AMD EPYC).", "single points in HSE06, DD-PBE0, HISS, with the search for lower states, in our DFT code (162 atoms): 60 s on one H200.", "HSE06 relaxation and single point, in our DFT code (162 atoms): 27 s on one H200.", "single points in r²SCAN, HSE06, DD-PBE0, HISS, with the search for lower states, in our DFT code (162 atoms): 116 s on one H200.", "single points in HSE06, with the search for lower states, in our DFT code (162 atoms): 39 s on one H200."]}